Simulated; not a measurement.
{"formula": "La5Nb2O12", "space_group": "C2/m", "property": "a calculation that gave no result", "of": {"calculation": "a fit to the energies of spin orders", "settings": {"transition": "Néel"}}, "method": {"name": "a fit to the energies of spin orders, for the crystal as relaxed in r²SCAN", "program": "The DFT code for the ground state"}, "notes": ["The remaining notes are on the crystal's structure and ground state.", "r²SCAN can choose the wrong magnetic order, or give one to a crystal that really has none."], "caution": "The crystal's structure or ground state is in some doubt; see the notes after the results.", "structure": {"cell": {"a": 12.963, "b": 6.119, "c": 7.856, "beta": 107.49}, "sites": [["La", "2a", 0, 0, 0], ["La", "4i", 0.3078, 0, 0.1408], ["La", "4i", 0.3084, 0, 0.6691], ["Nb", "4h", 0, 0.2334, 0.5], ["O", "4i", 0.0016, 0, 0.6853], ["O", "4i", 0.4989, 0, 0.6722], ["O", "8j", 0.1561, 0.2495, 0.0789], ["O", "8j", 0.1577, 0.261, 0.5776]], "relaxed_in": "r²SCAN", "starting_structure": "a calculated one from the Alexandria database"}, "ground_state": {"method": "r²SCAN", "program": "dft", "energy_above_hull_meV_per_atom": 12, "magnetic_order": "antiferromagnetic"}, "notes_on_the_results": {"notes": ["The calculation in r²SCAN gave no ordering temperature. The couplings were to be fitted to the energies of collinear orders. 15 runs were made, in cells of up to 38 atoms, of which 6 are left out, for moments that changed their sizes or directions. The k-meshes have 18 to 36 points. That leaves too few to fix the couplings, so there are no values. Spins that turn over or change size with their order don't follow a Heisenberg model.", "The remaining notes are on the crystal's structure and ground state.", "Where a spin is spread over several atoms, as here, the gap in r²SCAN was typically about half of HSE06's in our tests."]}, "run_times": {"this_calculation": ["r²SCAN single point, 18 runs (38 atoms, spin-polarised): from 18 s (24 k-points) to 63 s (18 k-points) on 16 vCPUs, summing to 9.4 min.", "r²SCAN single point, 3 runs (19 atoms, 36 k-points, spin-polarised): 40 s to 2.2 min each on 4 vCPUs, summing to 3.9 min.", "Together these used 2.8 vCPU-hours."]}}